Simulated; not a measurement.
{"formula": "La2NiSb", "space_group": "Pnma", "property": "electric field gradients and quadrupole couplings", "method": {"name": "r²SCAN+rVV10", "program": "our DFT code", "known_error": "In our tests on 74 crystals, none a known magnet or with a U, 83 quadrupole couplings lay typically 10% from the measured ones, but small ones can be far off, and in four salts with nearly degenerate d orbitals Fe's Mössbauer splittings were mostly 1.6 to 3 times too large."}, "notes": ["The gradients are for atoms at rest. Vzz is the tensor's principal value of largest size. A coupling is the size of eQVzz/h, for the isotope's tabulated quadrupole moment Q (Stone, IAEA, INDC(NDS)-0833, 2021). A site's number counts its element's sites in the structure's order.", "Spin–orbit coupling is left out, which can move the gradients at and beside Sb. In our tests it moved some heavy elements' by next to nothing, and Bi's in Bi₂Se₃ by over half.", "The gradient at Ni is less sure than the known error says. In our repeats of gradients over 0.3 × 10²¹ V/m² that passed our other checks, our DFT code's and VASP's sizes differed by over a quarter at 17 of 48 sites of Ni and 12 of 44 of Ir, against 4% of all others.", "The gradients are those of the magnetic state, whose order, uneven filling of the orbitals or slight distortion can give a site a gradient or an asymmetry that the structure's symmetry forbids. Where it makes a site's atoms differ, the largest is given. An NQR line leaves out the hyperfine field of that order, which would split it."], "caution": "Some of these results are doubtful; see the notes after them.", "structure": {"cell": {"a": 8.239, "b": 4.565, "c": 11.73}, "sites": [["La", "4c", 0.0377, 0.25, 0.1994], ["La", "4c", 0.2813, 0.25, 0.9503], ["Ni", "4c", 0.4366, 0.25, 0.5196], ["Sb", "4c", 0.1719, 0.25, 0.6572]], "relaxed_in": "r²SCAN+rVV10", "starting_structure": "a calculated one from the Open Quantum Materials Database"}, "values": {"sites": {"La1": {"Vzz_1e21_V_per_m2": 9.66, "asymmetry": 0.49, "isotope": "139La", "quadrupole_coupling_size_MHz": 48.1, "highest_NQR_line_MHz": 10.1}, "La2": {"Vzz_1e21_V_per_m2": 4.0, "asymmetry": 0.89, "isotope": "139La", "quadrupole_coupling_size_MHz": 19.9, "highest_NQR_line_MHz": 3.91}, "Ni": {"Vzz_1e21_V_per_m2": 10.6, "asymmetry": 0.74, "isotope": "61Ni", "quadrupole_coupling_size_MHz": 41.6, "highest_NQR_line_MHz": 22.6}, "Sb": {"Vzz_1e21_V_per_m2": -4.56, "asymmetry": 0.74, "Vzz_axis": "along b", "isotope": "121Sb", "quadrupole_coupling_size_MHz": 59.9, "highest_NQR_line_MHz": 16.5}}}, "ground_state": {"method": "r²SCAN+rVV10", "program": "our DFT code", "energy_above_hull_meV_per_atom": 0, "magnetic_order": "antiferromagnetic"}, "notes_on_the_results": {"notes": ["By Löwdin's projections, Sb's p orbital along the axis of Vzz holds 1.30 electrons, and the two across it 1.29 each on average. These counts move charge from anions to cations, so they compare only between sites with like neighbours, and to about 0.03 electron. In our tests an imbalance of under 0.2 electron followed the gradient poorly.", "At La1, La2 and Ni, a coarser mesh of k-points may change the gradient by up to a quarter, or by 0.04 × 10²¹ V/m² where it is small.", "Where the asymmetry is near 1, Vzz's sign and axis say little.", "The remaining notes are on the crystal's structure and ground state.", "Only some starts reach its moments, and DFT often gives such a metal moments that the real one lacks, so this one's may not be real."]}, "run_times": {"this_property": ["Our DFT code, r²SCAN+rVV10 single point with electric field gradients, 2 runs (16 atoms, spin-polarised): 2.5 min (192 k-points) and 4.7 min (432 k-points) on 16 vCPUs (AMD EPYC).", "Our DFT code, r²SCAN+rVV10 single point (16 atoms, 192 k-points, spin-polarised): 3.1 min on 16 vCPUs (AMD EPYC).", "Together these used 2.7 vCPU-hours."]}}